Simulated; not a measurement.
{"formula": "NaHSO4", "space_group": "P2_1/c", "property": "band gap under pressure", "method": {"name": "r²SCAN, from cells of slightly less and more volume with the shape and atoms relaxed, at 0 K", "program": "dft", "known_error": "In our tests of r²SCAN on nine mostly stiff crystals without moments, the gap's dE/d ln V was on average 1.0 eV from the measured one and its dE/dP 7 meV per GPa, though a soft crystal's error per GPa can be many times that."}, "notes": ["The remaining notes are on the crystal's structure and ground state.", "The gap in r²SCAN is typically 20 to 30% too narrow, by our tests."], "values": {"gap_slope_with_pressure_meV_per_GPa": 131, "gap_slope_with_log_volume_eV": -4.06, "least_direct_gap_slope_with_log_volume_eV": -4.06, "hydrostatic_bulk_modulus_GPa": 30.9}, "structure": {"cell": {"a": 5.128, "b": 7.522, "c": 9.292, "beta": 113.06}, "sites": [["Na", "4e", 0.0132, 0.0059, 0.2968], ["H", "4e", 0.3885, 0.542, 0.6256], ["S", "4e", 0.4038, 0.2244, 0.0628], ["O", "4e", 0.2291, 0.1237, 0.5607], ["O", "4e", 0.2831, 0.067, 0.1323], ["O", "4e", 0.2983, 0.7447, 0.3349], ["O", "4e", 0.3641, 0.1698, 0.9038]], "relaxed_in": "r²SCAN", "starting_structure": "a calculated one from the Materials Project"}, "ground_state": {"method": "r²SCAN", "program": "dft", "energy_above_hull_meV_per_atom": 0, "band_gap_eV": 6.46, "magnetic_order": "none"}, "notes_on_the_results": {"notes": ["With 2% less and more volume (steps of 0.02 in ln V), and the shape and atoms relaxed, the pressure changes by +0.65 and −0.58 GPa, which is a bulk modulus of 30.9 GPa. Each 1% of volume changes a by 0.30%, b by 0.41% and c by 0.31%, and the angles too.", "The r²SCAN gap changes by +82 meV when squeezed and by −80 meV when stretched, so dE/d ln V is −4.06 eV and dE/dP is 131.4 meV per GPa.", "The gap stays direct, so the least direct gap has nearly the same slope."]}, "run_times": {"this_property": ["r²SCAN relaxation in a fixed cell, 9 runs (28 atoms, 128 k-points): from 13 s (2 steps) to 40 s (7 steps) on 16 vCPUs (AMD EPYC), summing to 3.7 min.", "r²SCAN single point with band energies, 3 runs (28 atoms, 36 k-points, bands at 46 k-points): 9 to 13 s each on 16 vCPUs (AMD EPYC), summing to 33 s.", "Together these used 68 vCPU-minutes."]}}